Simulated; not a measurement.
{"material": "amorphous Hf₅₇Al₃₁Si₆Ti₆ oxide", "nominal_atomic_percent": {"Al": 10.9, "Hf": 20.04, "O": 64.85, "Si": 2.11, "Ti": 2.11}, "how_its_cells_were_made": "The learned potential PET-MAD-S 1.6 cooled 6 melts of about 100 atoms (starting temperature 4100 to 4400 K) at 91 to 98 K/ps, with its pressure corrected to DFT's, to 45% of their starting temperature, and then to 300 K in a few ps. VASP, in r²SCAN+rVV10 without spin, then relaxed each glass's atoms and volume at 0 K. Springs kept the hot anions from pairing. So fast a quench leaves more disorder than a real glass has, and the composition may really crystallise or unmix.", "cell": "Number 6 of 6. One cell's values scatter about the glass's.", "atoms_in_the_cell": {"Al": 12, "Hf": 20, "O": 66, "Si": 2, "Ti": 2}, "structure": {"method": "A learned potential's quench, last relaxed in r²SCAN+rVV10 by our DFT code.", "cubic_cell_side_angstrom": 10.68, "positions_angstrom": {"Al": [[2.02, 5.45, 5.8], [6.99, 8.23, 7.83], [6.22, 7.18, 1.99], [9.51, 5.47, 5.11], [5.06, 3.63, 8.05], [3.53, 2.32, 2.12], [2.75, 5.4, 9.04], [1.3, 7.51, 1.85], [2.26, 2.77, 7.56], [1.04, 8.37, 4.87], [10.46, 5.46, 0.01], [5.63, 6.24, 9.73]], "Hf": [[7.37, 2.53, 5.87], [3.86, 9.97, 1.69], [8.12, 5.02, 7.83], [6.51, 2.24, 2.1], [1.33, 3.52, 4.05], [0.17, 7.0, 8.13], [3.96, 7.65, 3.96], [9.11, 7.61, 2.86], [6.89, 10.21, 4.13], [4.87, 0.2, 7.17], [3.59, 7.81, 7.26], [2.52, 0.34, 5.01], [3.81, 5.17, 1.67], [5.57, 0.94, 10.08], [1.03, 1.65, 0.11], [8.55, 1.04, 8.79], [10.0, 0.75, 3.8], [9.36, 9.41, 6.31], [8.67, 8.05, 10.36], [6.62, 7.25, 5.12]], "O": [[8.01, 2.88, 7.88], [8.53, 1.07, 5.24], [0.58, 5.33, 4.68], [10.3, 4.05, 1.0], [6.19, 4.72, 8.89], [7.28, 1.36, 0.31], [0.66, 10.1, 5.08], [3.27, 4.66, 4.64], [1.04, 1.63, 4.47], [5.43, 6.04, 0.79], [8.21, 4.35, 5.72], [3.4, 4.08, 8.02], [8.04, 0.79, 2.68], [9.88, 5.62, 6.99], [7.05, 6.55, 7.04], [8.71, 7.04, 4.89], [9.19, 5.43, 3.17], [2.07, 8.68, 0.75], [9.74, 1.51, 10.33], [5.91, 0.74, 5.64], [5.47, 0.29, 2.64], [4.83, 2.18, 0.82], [2.27, 3.59, 2.24], [10.54, 0.71, 1.86], [9.06, 9.58, 4.17], [8.83, 8.26, 8.02], [6.46, 2.76, 4.1], [3.32, 9.66, 6.34], [0.43, 8.02, 3.29], [0.18, 8.04, 6.37], [2.06, 6.19, 7.4], [1.48, 2.55, 9.12], [8.37, 10.03, 10.02], [2.59, 0.99, 1.47], [7.86, 3.61, 1.81], [2.9, 9.52, 3.58], [5.36, 8.92, 4.62], [2.1, 8.43, 8.63], [4.77, 8.26, 2.02], [10.52, 6.79, 1.17], [9.18, 9.16, 1.43], [5.28, 8.9, 7.72], [4.13, 6.6, 8.89], [2.68, 6.61, 2.47], [4.81, 1.94, 8.53], [5.48, 3.47, 6.32], [3.09, 1.42, 6.7], [3.57, 1.96, 4.0], [1.06, 5.73, 9.56], [4.5, 10.1, 10.48], [3.22, 4.76, 10.63], [10.02, 3.03, 3.41], [4.7, 6.85, 5.84], [9.71, 0.23, 7.51], [6.8, 7.57, 9.51], [2.37, 7.29, 5.22], [4.83, 3.65, 2.65], [10.66, 8.34, 9.78], [1.33, 10.64, 9.9], [9.18, 5.95, 9.48], [6.67, 0.33, 8.34], [7.84, 7.0, 1.25], [7.35, 9.05, 6.1], [5.58, 6.32, 3.48], [1.56, 3.65, 6.18], [7.18, 8.3, 3.22]], "Si": [[9.31, 4.05, 2.31], [1.43, 9.06, 9.95]], "Ti": [[8.9, 0.27, 0.98], [4.65, 3.4, 4.57]]}}, "density": {"method": "The volume that VASP's r²SCAN+rVV10 gave after the learned potential's quench.", "known_error": "It was 4% from the measured density (root mean square) in 45 oxide glasses and dense films.", "g_per_cm3": 6.95}, "thermal_conductivity": {"method": "Calculated by the harmonic theory of Allen and Feldman, in r²SCAN+rVV10 without spin, by our plane-wave PAW DFT code. That relaxed the cell's atoms again at its volume, to 0.003 eV/Å, and found its force constants by perturbation theory, at 500 eV and Γ. They were interpolated to 4×4×4 wavevectors, with the long-ranged forces of the Born charges. A mode's diffusivity sums its couplings to the others by the heat flux, and we gave that sum's delta function a Gaussian's standard deviation of 1.3 meV, which is four spacings of the lower half of the modes. The modes have Bose–Einstein statistics, and the structure is frozen at every temperature. Anharmonicity, the long free paths of sound waves, any electrons' heat and a film's interfaces are left out.", "known_error": "It usually reads low, and it failed its check on films. For about 55 bulk oxide glasses at room temperature, it gave a median 0.8 of the measured value, and 0.65 to 1.1 for eight in ten. About a quarter of those were measured as diffusivities, which we multiplied by our own heat capacities. For 19 oxide and nitride films the median was 0.8 too, but that range was 0.5 to 1.6, and it predicted the changes between one laboratory's films no better than assuming none. In–Zn and In–Ga–Zn oxides read 0.45 to 0.75, and no oxide of Hf or Zr could be checked. Other temperatures are nearly unchecked, and the cold values can be much lower still, as Si₃N₄'s was at 100 K.", "at_300_k_w_per_m_k": 0.803, "along_x_y_and_z_at_300_k_w_per_m_k": [0.783, 0.729, 0.896], "by_temperature_w_per_m_k": {"100 K": 0.351, "150 K": 0.509, "200 K": 0.636, "250 K": 0.732, "300 K": 0.803, "400 K": 0.894, "500 K": 0.946, "600 K": 0.978}}, "dielectric_response": {"method": "Perturbation theory in r²SCAN+rVV10 by our DFT code, on a shifted 2×2×2 mesh, with the ions' part from the harmonic modes at Γ. One soft mode can dominate that part in a cell.", "known_error": "These weren't themselves checked against measurements. In 356 oxide cells both constants were a median 2% above those of a method in VASP, whose static constant erred by about 25% against measured oxides. That one was 1.6 to 1.8 times too high for five of nine films with much La or Zr, and only 0.4 to 0.6 of the four highest measured constants, those of Nb₂O₅, SrTa₂O₆, LaLuO₃ and a bismuth borate.", "electronic_dielectric_constant": 3.79, "static_dielectric_constant": 13.2, "mean_born_charges_e": {"Al": 3.02, "Hf": 4.74, "O": -2.22, "Si": 3.55, "Ti": 4.3}}, "run_times": ["r²SCAN+rVV10 relaxation, perturbation theory with a field and Allen–Feldman sums in our DFT code (102 atoms): 666 s on 16 vCPUs (AMD EPYC)."]}